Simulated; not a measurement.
{"formula": "HoSbBr6", "space_group": "C2", "property": "relaxed structure and formation energy", "method": {"name": "r²SCAN+rVV10", "program": "our DFT code", "known_error": "On layered crystals in our tests, it missed measured formation enthalpies by 0.08 eV per atom and volumes by 1.9% on average. Its competing phases and elements may have used any of our builds. Put on one zero, their energies agreed within 0.13 meV per atom in nine of ten, but about one magnetic run in fifty ended in another state."}, "notes": ["The values with spin–orbit coupling rest on a further run, with no atom moved. All the others leave it out.", "The hull is built from a list of measured and predicted phases of these elements, in the same method. Most of those were relaxed by a learned potential and then loosely by DFT, which in a few left the potential's cell as it was.", "A label such as Br1 counts that element's sites, in the structure's order.", "Through its 6 Br, Ho shares edges with 3 Sb. Through its 6 Br, Sb shares edges with 3 Ho.", "Our list of phases has no other structure of this formula, so none was compared.", "Ho is calculated as trivalent, with its 4f electrons held in the core, so their moment and levels are left out. Its PAW file is pslibrary's, regenerated with an added f projector that was set by agreement with VASP.", "Holding 4f in the core leaves false steps in formation energy from one lanthanide to the next. The energy above the hull mostly cancels these steps. A frozen 4f shell overstates the lanthanides' contraction. In our r²SCAN tests against measured cells, insulators' volumes were typically 2% too large with Pr or Nd and 1 to 2% too small with Dy to Tm, against 0.5% too large with Y, La or Lu.", "The gap in r²SCAN+rVV10 is usually too narrow, but the 4f levels that are left out, above all Pr's and Tb's, can really lie inside a wide gap, and make the real one narrower still.", "With spin–orbit coupling a gap in r²SCAN+rVV10 is usually too narrow, so it needn't be nearer the real one than the gap without.", "Its values with spin–orbit coupling are our DFT code's without it, plus the changes that VASP finds in r²SCAN, since our DFT code can't add it with our PAW files that hold 4f electrons in the core."], "structure": {"cell": {"a": 7.023, "b": 12.151, "c": 6.744, "beta": 110.14}, "sites": [["Ho", "2a", 0, 0, 0], ["Sb", "2a", 0, 0.3328, 0], ["Br", "4c", 0.2437, 0.9955, 0.7512], ["Br", "4c", 0.236, 0.1644, 0.2546], ["Br", "4c", 0.2483, 0.3393, 0.7507]], "relaxed_in": "r²SCAN+rVV10", "before_relaxation": {"source": "a calculated one from the Open Quantum Materials Database", "space_group": "C2", "cell": {"a": 7.096, "b": 12.329, "c": 6.936, "beta": 110.54}, "sites": [["Ho", "2a", 0, 0, 0], ["Sb", "2a", 0, 0.3325, 0], ["Br", "4c", 0.2364, 0.9912, 0.7525], ["Br", "4c", 0.2373, 0.1644, 0.2458], ["Br", "4c", 0.2423, 0.3434, 0.7527]]}}, "values": {"formation_energy_eV_per_atom": -1.387, "energy_above_hull_meV_per_atom": 9, "band_gap_eV": 3.29, "gap_is_direct": false, "least_direct_gap_eV": 3.37, "density_g_per_cm3": 4.71, "volume_Å3_per_atom": 33.77, "magnetic_order_without_4f_moments": "none", "formation_energy_with_spin_orbit_eV_per_atom": -1.378, "band_gap_with_spin_orbit_eV": 3.05, "least_direct_gap_with_spin_orbit_eV": 3.1, "dimensions_of_bonding": 2, "is_polar": true, "nearest_neighbours_Å": {"Ho–Br": 2.78, "Sb–Br": 2.81}, "neighbours": {"Ho": "6 Br at 2.78 Å [HoBr₆ octahedron]", "Sb": "6 Br at 2.81 Å [SbBr₆ octahedron]", "Br1": "1 Ho at 2.78 Å and 1 Sb at 2.81 Å", "Br2": "1 Ho at 2.78 Å and 1 Sb at 2.81 Å", "Br3": "1 Ho at 2.78 Å and 1 Sb at 2.81 Å"}, "lowest_mixture_of_other_formulas": [{"formula": "HoBr3", "space_group": "C2/m", "share_of_atoms": 0.5, "formation_energy_eV_per_atom": -2.129, "structure_is_by_analogy": true}, {"formula": "SbBr3", "space_group": "Pnma", "share_of_atoms": 0.5, "formation_energy_eV_per_atom": -0.663, "structure_is_from": "the Materials Project"}], "energy_above_that_mixture_meV_per_atom": 9}, "notes_on_the_results": {"notes": ["DFT reaches this structure both by itself and after a learned potential has taken the relaxation's first steps. No distortion of lower symmetry was looked for, except any that an order of spins or orbitals brings, so the crystal may be unstable against one.", "The strongest bonds, judged by their lengths, form layers, and the shortest contact between those is Br–Br at 3.90 Å.", "The formation energy is relative to hcp Ho (taken without spin, though weak 5d moments would lower that metal by about 20 meV per atom in r²SCAN with 4f frozen), rhombohedral Sb and solid Br₂.", "No moments survive from a start with parallel spins.", "The band gap is indirect, from a point near k = (0.23, 0.03, 0.28) to the zone-boundary point k = (0.5, 0.5, −0.5). The least direct gap lies at a point near k = (0.23, 0.03, 0.28). Here k is in the reciprocal axes of the conventional cell.", "In VASP's r²SCAN, the gap with spin–orbit coupling is 3.07 eV, against 3.31 eV without it. Its band edges weren't searched for again with spin–orbit coupling, so its gap with that may be too wide."]}, "run_times": {"relaxation_and_ground_state": ["The learned potential PET-OMat, first guess at the structure, which DFT may not use (8 atoms): 8 s on 4 vCPUs (AMD EPYC).", "Our DFT code, r²SCAN+rVV10 single point, 2 runs (8 atoms, spin-polarised): 23 s (36 k-points) and 31 s (30 k-points) on 4 vCPUs (Intel Xeon).", "Our DFT code, r²SCAN+rVV10 relaxation, 4 runs (8 atoms): from 14 s (3×3×3 k-mesh, 4 steps) to 32 s (30 k-points, 9 steps) on 4 vCPUs (Intel Xeon), summing to 80 s.", "Our DFT code, r²SCAN+rVV10 relaxation (8 atoms, 135 k-points, 2 steps): 14 s on 16 vCPUs (Intel Xeon).", "Our DFT code, r²SCAN+rVV10 single point with band energies (8 atoms, 36 k-points, bands at 70 k-points): 12 s on 16 vCPUs (Intel Xeon).", "Our DFT code, r²SCAN+rVV10 single point with band energies, 2 runs (8 atoms, 36 k-points): 22 s (bands at 26 k-points) and 32 s (bands at 34 k-points) on 4 vCPUs (Intel Xeon)."]}}